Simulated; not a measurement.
{"formula": "MgCr3VS8", "space_group": "R3m", "property": "magnetic ground state among collinear orders", "method": {"name": "r²SCAN", "program": "dft", "known_error": "On insulators without a U in our tests, it told rightly whether a magnet has a net moment or is an antiferromagnet in 124 of 135, missed measured ordered moments by 0.4 μB on average, and gave an order to 9 of 22 that really have none. Its competing phases and elements may have used one too. Put on one zero, their energies agreed within 0.13 meV per atom in nine of ten, but about one magnetic run in fifty ended in another state."}, "notes": ["The moments are spins alone, and a site's is that within a sphere whose radius is about 0.4 of its atom's shortest bond.", "A label such as S1 counts that element's sites, in the structure's order."], "caution": "Some of these results are doubtful; see the notes after them.", "structure": {"cell": {"a": 7.093, "c": 16.828}, "sites": [["Mg", "3a", 0, 0, 0], ["Cr", "9b", 0.1622, 0.8378, 0.4538], ["V", "3a", 0, 0, 0.5966], ["S", "3a", 0, 0, 0.3766], ["S", "3a", 0, 0, 0.8594], ["S", "9b", 0.1464, 0.8536, 0.7053], ["S", "9b", 0.1724, 0.8276, 0.2025]], "relaxed_in": "r²SCAN", "starting_structure": "a calculated one from the Materials Project"}, "values": {"magnetic_order": "ferromagnetic", "kind_of_order_is_decided_in_this_method": true, "net_moment_μB_per_formula_unit": 9.0, "magnetisation_T": 0.43, "site_moments_μB": {"Cr": 2.68, "V": 0.69, "S1": -0.09, "S2": -0.05, "S3": -0.1, "S4": -0.1}, "list_of_orders": [{"order": "parallel spins", "energy_meV_per_magnetic_atom": 0}, {"order": "spins opposed in none of the Cr–V pairs at 3.12 Å, none of the Cr–Cr pairs at 3.64 Å and half of the Cr–V pairs at 3.83 Å", "energy_meV_per_magnetic_atom": 7.5}, {"order": "spins opposed in none of the Cr–V pairs at 3.12 Å, none of the Cr–Cr pairs at 3.64 Å and all of the Cr–V pairs at 3.83 Å (0.4 μB on V)", "energy_meV_per_magnetic_atom": 14.8}]}, "ground_state": {"method": "r²SCAN", "program": "dft", "energy_above_hull_meV_per_atom": 42}, "notes_on_the_results": {"notes": ["By their coarse meshes of k-points, the list's energies can be several meV off.", "This is the lowest state found from 21 collinear starts. The list's distances and energies, per Cr or V atom, are from rougher runs with fewer k-points, on the structure relaxed from parallel spins. With the two compared states relaxed and with the full k-points, the best other state of short period lies 14.0 meV per Cr or V atom higher. An order that turns over less often, as with two layers up and two down, lies closer to parallel spins, at +7.1 meV per Cr or V atom with the full k-points, but isn't counted as the best other state. The list leaves out further states, from +18.0 up.", "Without a U, the gap in r²SCAN of a compound with moments on an open d shell can be several times too narrow."]}}